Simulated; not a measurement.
{"material": "amorphous Zr₆₇Ta₃₃ oxide", "nominal_atomic_percent": {"O": 68.4, "Ta": 10.43, "Zr": 21.17}, "how_its_cells_were_made": "The learned potential PET-MAD-S 1.6 cooled 6 melts of about 99 atoms (starting temperature 4300 to 4500 K) at 95 to 98 K/ps, with its pressure corrected to DFT's, to 45% of their starting temperature, and then to 300 K in a few ps. VASP, in r²SCAN+rVV10 without spin, then relaxed each glass's atoms and volume at 0 K. Springs kept the hot anions from pairing. So fast a quench leaves more disorder than a real glass has, and the composition may really crystallise or unmix.", "cell": "Number 3 of 6. One cell's values scatter about the glass's.", "atoms_in_the_cell": {"O": 67, "Ta": 10, "Zr": 21}, "structure": {"method": "A learned potential's quench, last relaxed in r²SCAN+rVV10 by our DFT code.", "cubic_cell_side_angstrom": 10.635, "positions_angstrom": {"O": [[2.2, 8.62, 5.93], [4.4, 1.19, 9.51], [6.52, 8.79, 2.43], [9.58, 6.54, 2.34], [0.15, 3.26, 6.65], [10.48, 1.71, 0.25], [4.27, 0.33, 1.31], [5.82, 9.51, 4.78], [2.51, 5.25, 1.56], [7.87, 4.55, 1.49], [1.77, 3.5, 4.14], [8.64, 1.43, 1.94], [0.0, 7.55, 5.3], [9.62, 10.26, 9.34], [10.34, 1.49, 4.35], [1.89, 1.82, 2.12], [4.69, 2.29, 3.38], [3.02, 1.53, 6.95], [3.1, 8.77, 10.55], [0.73, 9.83, 3.62], [5.02, 4.12, 6.24], [6.93, 2.5, 0.28], [3.26, 3.01, 0.42], [7.04, 10.1, 0.38], [1.42, 2.71, 9.01], [9.67, 5.04, 4.96], [6.09, 2.54, 8.13], [9.59, 7.85, 9.62], [7.57, 7.09, 0.35], [1.5, 7.4, 2.9], [2.97, 6.31, 9.97], [8.15, 7.42, 4.3], [4.73, 6.92, 1.08], [3.72, 6.83, 7.13], [9.51, 9.36, 1.62], [0.88, 7.32, 0.44], [1.69, 0.11, 9.1], [3.61, 8.63, 2.31], [6.48, 6.14, 2.9], [3.6, 4.0, 8.68], [5.58, 8.45, 9.68], [5.9, 5.1, 9.83], [8.78, 9.24, 6.47], [1.65, 8.29, 8.31], [9.82, 3.65, 2.86], [0.11, 4.51, 0.35], [6.5, 0.73, 3.03], [5.24, 4.05, 1.51], [3.99, 4.91, 3.9], [3.28, 0.04, 4.53], [8.08, 4.57, 6.92], [7.21, 3.56, 4.15], [6.8, 10.44, 8.28], [8.21, 1.53, 6.15], [0.24, 0.35, 6.81], [9.93, 6.38, 7.39], [6.26, 6.52, 5.63], [9.16, 2.74, 8.84], [5.55, 1.32, 5.97], [1.05, 5.11, 8.3], [8.85, 5.01, 9.56], [1.26, 10.24, 0.96], [8.76, 9.99, 3.93], [4.23, 7.39, 4.42], [4.11, 9.75, 7.73], [2.34, 5.22, 6.01], [7.34, 7.55, 7.95]], "Ta": [[2.66, 7.17, 1.27], [7.89, 10.26, 2.05], [0.0, 3.4, 4.53], [5.28, 0.7, 7.91], [9.31, 0.19, 5.61], [6.09, 7.71, 4.07], [5.03, 0.59, 4.34], [9.72, 4.5, 7.93], [6.25, 5.83, 0.88], [4.26, 5.7, 5.57]], "Zr": [[5.17, 3.23, 9.95], [0.6, 9.07, 9.99], [10.08, 8.16, 3.49], [6.57, 2.72, 2.36], [2.49, 8.84, 3.96], [2.72, 0.95, 0.29], [0.19, 0.8, 2.24], [1.3, 6.86, 6.81], [7.75, 8.85, 9.34], [8.38, 5.25, 3.43], [5.08, 9.19, 0.88], [2.0, 4.49, 10.16], [3.21, 3.58, 2.61], [2.23, 10.28, 7.09], [6.8, 3.19, 6.27], [2.36, 3.41, 7.27], [9.62, 6.35, 0.31], [10.55, 1.3, 8.74], [8.39, 7.2, 6.38], [9.04, 3.12, 0.29], [3.87, 7.8, 8.84]]}}, "density": {"method": "The volume that VASP's r²SCAN+rVV10 gave after the learned potential's quench.", "known_error": "It was 4% from the measured density (root mean square) in 45 oxide glasses and dense films.", "g_per_cm3": 6.62}, "thermal_conductivity": {"method": "Calculated by the harmonic theory of Allen and Feldman, in r²SCAN+rVV10 without spin, by our plane-wave PAW DFT code. That relaxed the cell's atoms again at its volume, to 0.003 eV/Å, and found its force constants by perturbation theory, at 500 eV and Γ. They were interpolated to 4×4×4 wavevectors, with the long-ranged forces of the Born charges. A mode's diffusivity sums its couplings to the others by the heat flux, and we gave that sum's delta function a Gaussian's standard deviation of 1.2 meV, which is four spacings of the lower half of the modes. The modes have Bose–Einstein statistics, and the structure is frozen at every temperature. Anharmonicity, the long free paths of sound waves, any electrons' heat and a film's interfaces are left out.", "known_error": "It usually reads low, and it failed its check on films. For about 55 bulk oxide glasses at room temperature, it gave a median 0.8 of the measured value, and 0.65 to 1.1 for eight in ten. About a quarter of those were measured as diffusivities, which we multiplied by our own heat capacities. For 19 oxide and nitride films the median was 0.8 too, but that range was 0.5 to 1.6, and it predicted the changes between one laboratory's films no better than assuming none. In–Zn and In–Ga–Zn oxides read 0.45 to 0.75, and no oxide of Hf or Zr could be checked. Other temperatures are nearly unchecked, and the cold values can be much lower still, as Si₃N₄'s was at 100 K.", "at_300_k_w_per_m_k": 0.945, "along_x_y_and_z_at_300_k_w_per_m_k": [0.936, 0.975, 0.924], "by_temperature_w_per_m_k": {"100 K": 0.451, "150 K": 0.639, "200 K": 0.776, "250 K": 0.875, "300 K": 0.945, "400 K": 1.03, "500 K": 1.08, "600 K": 1.11}}, "dielectric_response": {"method": "Perturbation theory in r²SCAN+rVV10 by our DFT code, on a shifted 2×2×2 mesh, with the ions' part from the harmonic modes at Γ. One soft mode can dominate that part in a cell.", "known_error": "These weren't themselves checked against measurements. In 356 oxide cells both constants were a median 2% above those of a method in VASP, whose static constant erred by about 25% against measured oxides. That one was 1.6 to 1.8 times too high for five of nine films with much La or Zr, and only 0.4 to 0.6 of the four highest measured constants, those of Nb₂O₅, SrTa₂O₆, LaLuO₃ and a bismuth borate.", "electronic_dielectric_constant": 4.8, "static_dielectric_constant": 26.5, "mean_born_charges_e": {"O": -2.59, "Ta": 6.12, "Zr": 5.36}}, "run_times": ["r²SCAN+rVV10 relaxation, perturbation theory with a field and Allen–Feldman sums in our DFT code (98 atoms): 567 s on 16 vCPUs (AMD EPYC)."]}